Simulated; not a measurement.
{"what": "The passage of one Cu atom through monolayer 1H-MoS₂ with two S vacancies, one in each face and as close as they can be.", "series": ["Metals through monolayer 1H-MoS₂ with two S vacancies, one in each face and as close as they can be (the metal changes)", "Cu through monolayer 1H-MoS₂ with two S vacancies, one in each face and as close as they can be, under biaxial tension (the strain changes)", "Cu through openings in monolayer 1H-MoS₂ (the opening changes)", "Cu through sheets with two chalcogen vacancies, one in each face and as close as they can be (the sheet changes)"], "method": "Plane-wave PAW DFT in our DFT code, with a smooth cutoff about 450 eV, Gaussian smearing of 0.01 eV, a dipole correction and a search for lower electronic states at each minimum and top. Structures, and every value that names no other method, are from r²SCAN+rVV10 on Γ alone, at its own lattice constant. The values of HSE06+rVV10, rev-vdW-DF2, RPBE are single points at those structures, and not their own minima or saddles. HSE06's rVV10 has our DFT code's own fitted damping. RPBE has no dispersion. Each value under energies includes the change that r²SCAN+rVV10 gave on a Γ-centred 3×3 k-mesh. The periodic cell is neutral, with one guest, and the sheet free-standing, with no substrate, metal film or field. Energies are static, with no zero-point or thermal terms, and with collinear spin and no spin–orbit coupling.", "search": "The learned potential PET-MAD-S 1.6 proposed the structures: it dropped the atom on up to ten spots of each face (or of one, where they're alike) and put it at 16 random places in the sheet, all within 2.4 Å of the defect's middle, and relaxed 10 ways through, of which 1 had its minima relaxed in DFT. The minima and tops given here were then relaxed in r²SCAN+rVV10, with every atom free and the cell fixed, the tops by a climbing elastic band. The atom was also dropped into the widest channel in r²SCAN+rVV10 itself. The path is the lowest over all those hops, which may be joined through copies by symmetry. Hops that looked far lower than the highest weren't climbed. No path was tried on which the atom stays behind in place of one of the sheet's, so a lower route may exist.", "lab_check": "The barriers are unchecked, as we found no measured one for a metal's passage through a known opening. Against related measurements, mostly on supported sheets or bulk crystals, r²SCAN+rVV10 missed two of our marks. Taking a top under the free atom's energy plus 0.3 eV as passable, it gave 4 of 5 reported outcomes (3 of them inferred with DFT's help), but not the only one that was blocked, Au at bilayer silica. For K on graphene it gave a binding 46% (0.46 eV) stronger, and a height just over 7% lower, than those on graphite, against marks of 25% and 7%. It met our marks on 6 bond lengths in graphene's holes (1.2% off on average; 4 are EXAFS fits of N-doped carbon powders) and on adatoms' sites and magnetism (5 of 6 right, but not Co's site).", "known_errors": "The search can miss a lower path or minimum. A second one, with other random starts and twice the effort, moved 5 of 58 random cases' barriers by over 0.1 eV: one down by 0.4 eV (53%), and four up by 8 to 14%. Another learned potential led DFT to a barrier over 0.1 eV lower in 2 of 27 (by 4 to 5%), and to such a deeper minimum in 1 of 28 (by 7% of its binding). Cells about twice as large moved 10 barriers by 0.05 eV on average (1.5% of their mean, but 45% of the smallest), and their binding energies by up to 7%, though the cases that depend most on the k-mesh weren't among them. In 4 cases VASP, on the same structures, differed by up to 0.02 eV in the barrier (at most 8%) and up to 0.13 eV in the binding energy (29% of that one).", "definitions": "A minimum counts if the guest has pulled none of the sheet's atoms from its place and lies within 3.2 Å of the defect's axis, or else only where no other was found. A landing is the lowest such one that an atom dropped from that side relaxed into, which can lie within the sheet, or at which the proposed paths stopped at over 2.1 Å from the middle on that side, if the way from there has the same top. A barrier is the path's top over that landing, so it leaves out the energy to get away again afterwards. The binding energy is the free atom's and the empty sheet's, less that of the deepest minimum that counts, which needn't lie on the path. A height is over the sheet's middle plane, as that lies about the atom. The solid metal is fcc Cu.", "empty_sheet": {"cell": "Mo27S52", "unstrained_lattice_constant_A": 3.172, "faces_are_alike": true, "widest_straight_channel_radius_to_the_nuclei_A": 1.73, "cell_moment_muB": {"r²SCAN+rVV10": 0.0, "HSE06+rVV10": 0.0, "rev-vdW-DF2": 0.0, "RPBE": 0.0}, "highest_filled_and_lowest_empty_level_from_the_upper_vacuum_eV": {"r²SCAN+rVV10": [-6.07, -4.88], "HSE06+rVV10": [-6.38, -4.7]}, "about": "This is the lowest form that was found from starts near the plain cut. One whose atoms have hopped to other sites could be lower.", "largest_move_as_the_opening_relaxed_A": 0.18}, "free_atom_moment_muB": {"r²SCAN+rVV10": 1.0, "HSE06+rVV10": 1.0, "rev-vdW-DF2": 1.0, "RPBE": 1.0}, "energies": {"barrier_from_above_eV": {"r²SCAN+rVV10": 3.0, "HSE06+rVV10": 3.31, "rev-vdW-DF2": 3.05, "RPBE": 3.41}, "binding_energy_eV": {"r²SCAN+rVV10": 3.13, "HSE06+rVV10": 2.97, "rev-vdW-DF2": 2.69, "RPBE": 2.08}, "top_over_the_free_atom_eV": {"r²SCAN+rVV10": -0.13, "HSE06+rVV10": 0.35, "rev-vdW-DF2": 0.35, "RPBE": 1.33}, "deepest_minimum_over_the_solid_metal_eV": {"r²SCAN+rVV10": 1.01}, "top_over_the_solid_metal_eV": {"r²SCAN+rVV10": 4.0}, "deepest_minimum_over_an_adatom_on_the_perfect_sheet_eV": {"r²SCAN+rVV10": -1.35, "HSE06+rVV10": -1.6, "rev-vdW-DF2": -1.34, "RPBE": -1.31}, "top_over_an_adatom_on_the_perfect_sheet_eV": {"r²SCAN+rVV10": 1.65, "HSE06+rVV10": 1.72, "rev-vdW-DF2": 1.71, "RPBE": 2.1}}, "agreement": {"barrier_from_above": "The 4 functionals span 0.41 eV (14% of r²SCAN+rVV10's value), and agree on the sign.", "binding_energy": "The 4 functionals span 1.05 eV (34% of r²SCAN+rVV10's value), and agree on the sign.", "top_over_the_free_atom": "The 4 functionals span 1.46 eV (1123% of r²SCAN+rVV10's value), and differ in sign."}, "rates": {"about": "log₁₀ of the passages a second of an atom at the upper landing, by Arrhenius's law with an assumed, and not calculated, attempt frequency of 10¹³ per second. It leaves out getting away on the far side, and the atom's leaving by easier ways.", "at_100_C": {"r²SCAN+rVV10": -27.5, "HSE06+rVV10": -31.7, "rev-vdW-DF2": -28.2, "RPBE": -33.1, "spread_in_decades": 5.5}, "at_400_C": {"r²SCAN+rVV10": -9.5, "HSE06+rVV10": -11.8, "rev-vdW-DF2": -9.8, "RPBE": -12.5, "spread_in_decades": 3.1}}, "landing_from_above": {"height_A": 1.94, "nearest_neighbours_A": {"Mo": [2.58, 2.59, 2.59]}, "guest_hirshfeld_moment_muB": 0.06, "guest_bader_charge_e": 0.15, "largest_move_of_a_sheet_atom_A": 0.12, "cell_moment_muB": {"r²SCAN+rVV10": 1.0, "HSE06+rVV10": 1.0, "rev-vdW-DF2": 1.0, "RPBE": 1.0}, "highest_filled_and_lowest_empty_level_from_the_upper_vacuum_eV": {"r²SCAN+rVV10": [-5.15, -4.62], "HSE06+rVV10": [-5.56, -4.46]}}, "top_of_the_path": {"height_A": 0.0, "nearest_neighbours_A": {"Mo": [2.17, 2.17, 2.23]}, "guest_hirshfeld_moment_muB": 0.02, "guest_bader_charge_e": -0.49, "largest_move_of_a_sheet_atom_A": 0.59, "cell_moment_muB": {"r²SCAN+rVV10": 1.0, "HSE06+rVV10": 1.0, "rev-vdW-DF2": 1.0, "RPBE": 1.0}, "highest_filled_and_lowest_empty_level_from_the_upper_vacuum_eV": {"r²SCAN+rVV10": [-5.6, -4.94], "HSE06+rVV10": [-6.1, -4.96]}, "energy_of_bending_the_sheet_alone_eV": 3.24}, "path": {"about": "From above to below, in r²SCAN+rVV10, without the finer mesh. Energies count from the landing from above, and the images' include the smearing's entropy.", "steps": [{"minimum_eV": 0.0, "height_A": 1.94, "nearest_neighbours_A": {"Mo": [2.58, 2.59, 2.59]}}, {"hop": "climbed", "top_eV": 3.02, "images_height_A": [1.94, 1.8, 1.31, 0.73, 0.0, -0.8, -1.51, -1.94], "images_eV": [0.0, 0.11, 1.23, 2.51, 3.02, 2.39, 0.71, 0.0], "images_cell_moment_muB": [1.0, 1.0, 1.0, 1.0, 1.0, 1.0, 1.0, 1.0]}, {"minimum_eV": 0.0, "height_A": -1.94, "nearest_neighbours_A": {"Mo": [2.58, 2.59, 2.59]}}], "crosses_this_far_from_the_axis_A": 0.1}, "structures": {"about": "Cartesian positions in Å, from r²SCAN+rVV10, of the guest and of 24 of the sheet's atoms about its way.", "cell": [[14.276, 8.242, 0.0], [-14.276, 8.242, 0.0], [0.0, 0.0, 17.0]], "empty": ["Mo 3.12 -1.80 0.00", "Mo 1.43 0.82 0.00", "S 3.05 0.02 1.55", "S 3.05 0.02 -1.55", "Mo 4.71 0.92 0.00", "Mo -1.43 0.82 0.00", "Mo -3.15 3.62 0.00", "S -1.54 2.63 1.55", "S -1.54 2.63 -1.55", "Mo 0.00 3.60 0.00", "S 1.54 2.63 1.55", "S 1.54 2.63 -1.55", "Mo 3.15 3.62 0.00", "Mo -1.56 -4.54 0.00", "Mo -3.12 -1.80 0.00", "S -1.51 -2.65 1.55", "S -1.51 -2.65 -1.55", "Mo 1.56 -4.54 0.00", "Mo 0.00 -1.65 0.00", "S 1.51 -2.65 1.55", "S 1.51 -2.65 -1.55", "Mo -4.71 0.92 0.00", "S -3.05 0.02 1.55", "S -3.05 0.02 -1.55"], "landing_from_above": ["Cu -0.06 -0.04 1.94", "Mo 3.14 -1.82 0.00", "Mo 1.43 0.83 0.02", "S 3.06 0.00 1.56", "S 3.05 0.00 -1.55", "Mo 4.71 0.91 0.01", "Mo -1.47 0.93 -0.01", "Mo -3.16 3.65 0.00", "S -1.57 2.70 1.57", "S -1.56 2.70 -1.57", "Mo -0.01 3.63 0.01", "S 1.53 2.66 1.56", "S 1.52 2.65 -1.55", "Mo 3.14 3.62 0.01", "Mo -1.56 -4.55 0.00", "Mo -3.12 -1.80 0.00", "S -1.51 -2.67 1.55", "S -1.52 -2.67 -1.55", "Mo 1.58 -4.57 0.00", "Mo 0.07 -1.74 -0.01", "S 1.55 -2.71 1.57", "S 1.56 -2.70 -1.57", "Mo -4.72 0.92 0.00", "S -3.06 0.03 1.55", "S -3.07 0.02 -1.55"], "top_of_the_path": ["Cu -0.12 -0.07 0.00", "Mo 3.14 -1.84 0.00", "Mo 1.80 1.04 0.00", "S 3.20 0.00 1.58", "S 3.20 0.00 -1.58", "Mo 4.80 0.90 0.00", "Mo -1.88 1.20 0.00", "Mo -3.21 3.76 0.00", "S -1.64 2.86 1.62", "S -1.64 2.86 -1.62", "Mo -0.02 3.64 0.00", "S 1.60 2.77 1.58", "S 1.60 2.77 -1.58", "Mo 3.18 3.70 0.00", "Mo -1.62 -4.63 0.00", "Mo -3.12 -1.80 0.00", "S -1.58 -2.81 1.58", "S -1.58 -2.81 -1.58", "Mo 1.65 -4.66 0.00", "Mo 0.10 -2.23 0.00", "S 1.65 -2.85 1.62", "S 1.65 -2.85 -1.62", "Mo -4.82 0.91 0.00", "S -3.22 0.03 1.58", "S -3.22 0.03 -1.58"]}, "run_times": ["relaxation with r²SCAN+rVV10 in our DFT code (3 atoms): 6 s on 8 vCPUs (AMD EPYC).", "starting structures, relaxed by the learned potential PET-MAD-S 1.6 (79 atoms): 47 s on 4 vCPUs (AMD EPYC).", "r²SCAN+rVV10 relaxations in our DFT code, with searches for lower electronic states, 17 runs (79 to 80 atoms): 88 to 293 s each on 16 vCPUs (AMD EPYC).", "a search for resting places and paths, by the learned potential PET-MAD-S 1.6 (80 atoms): 1,129 s on 8 vCPUs (AMD EPYC).", "r²SCAN+rVV10 climbing elastic band in our DFT code, with a search for lower electronic states at its top (80 atoms): 907 s on 16 vCPUs (AMD EPYC).", "single points in our DFT code, with searches for lower electronic states, by r²SCAN+rVV10, rev-vdW-DF2, RPBE, 4 runs (1 to 80 atoms): 31 to 490 s each on 16 vCPUs (AMD EPYC).", "HSE06+rVV10 single point in our DFT code, started from r²SCAN+rVV10's, with searches for lower electronic states, 3 runs (1 to 80 atoms): 22 to 47 s each on one H200.", "single points in our DFT code, with searches for lower electronic states, by r²SCAN+rVV10 (79 atoms): 255 s on 16 vCPUs (AMD EPYC).", "HSE06+rVV10 single point in our DFT code, started from r²SCAN+rVV10's, with searches for lower electronic states (79 atoms): 34 s on one H100.", "r²SCAN+rVV10 relaxation of the solid metal in our DFT code (1 atoms): 8 s on 8 vCPUs (AMD EPYC)."]}